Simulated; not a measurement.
{"formula": "La2CoAgN", "space_group": "P4/mmm", "property": "magnetic ordering temperature, exchange couplings and magnons", "method": {"name": "r²SCAN linear response, with a classical Monte Carlo", "program": "The DFT code and UppASD 6.0.2"}, "notes": ["The spins are turned slightly, with all the electrons free to relax, and the energy is mapped on E = −Σ J e·e over pairs of unit vectors, so a positive J favours parallel spins.", "The model leaves out anisotropy, which can hold a collinear order against a small gain.", "The Curie–Weiss temperature is much rougher than an ordering temperature, and can have the wrong sign where couplings compete.", "A coupling's neighbours are the number of such pairs that an atom of its first site has, on average.", "The remaining notes are on the crystal's structure and ground state.", "r²SCAN can give a metal moments that are too large, or that the real one lacks, and can choose the wrong order.", "r²SCAN puts the magnetic metals Cr, Fe and Co too low in energy beside many of their compounds, so this crystal's energy above the hull may be too high."], "caution": "Some of these results are doubtful; see the notes after them.", "structure": {"cell": {"a": 5.299, "c": 3.681}, "sites": [["La", "2e", 0, 0.5, 0.5], ["Co", "1a", 0, 0, 0], ["Ag", "1c", 0.5, 0.5, 0], ["N", "1b", 0, 0, 0.5]], "relaxed_in": "r²SCAN", "starting_structure": "a calculated one from the Alexandria database"}, "values": {"neel_temperature_K": null, "mean_field_temperature_K": null, "curie_weiss_temperature_K": 469, "model_keeps_the_order": false, "magnon_bandwidth_meV": null, "mean_spins_with_what_they_induce_μB": {"Co": 1.23}, "chief_couplings": [{"pair": "Co–Co", "distance_Å": 3.68, "neighbours": 2, "spins": "parallel", "J_meV": 94.7}, {"pair": "Co–Co", "distance_Å": 5.3, "neighbours": 2, "spins": "parallel", "J_meV": -3.2}, {"pair": "Co–Co", "distance_Å": 5.3, "neighbours": 2, "spins": "opposed", "J_meV": 0.8}, {"pair": "Co–Co", "distance_Å": 7.36, "neighbours": 2, "spins": "parallel", "J_meV": -15.3}, {"pair": "Co–Co", "distance_Å": 7.49, "neighbours": 4, "spins": "opposed", "J_meV": -5.6}, {"pair": "Co–Co", "distance_Å": 9.07, "neighbours": 4, "spins": "opposed", "J_meV": 2.5}, {"pair": "Co–Co", "distance_Å": 9.07, "neighbours": 4, "spins": "parallel", "J_meV": 0.1}]}, "ground_state": {"method": "r²SCAN", "program": "dft", "energy_above_hull_meV_per_atom": 93, "magnetic_order": "antiferromagnetic"}, "notes_on_the_results": {"notes": ["In this calculation it is a metal. The moments on La (0.17 μB) and N (0.15 μB) count as induced, and not as spins. Induced moments are by Hirshfeld's partitioning.", "All of one atom's couplings add up to: Co +180 meV. In such a sum each counts as positive where it favours this order. The model fades them out between 12 and 24 Å, and each sum is of the faded ones, though the chief couplings are given whole. Pairs that the crystal's symmetry relates have different couplings in this order, which no Heisenberg model on a rigid lattice would give. The couplings are therefore averaged, and then add up to: Co +194 meV. In the model, parallel spins lie 36 meV per spin above this order, with the structure held.", "In the model this order is stable against every small turn, so no spiral, canting or other order lies lower. That is for the averaged couplings. With those that were calculated, a small turn lowers this order's energy markedly, so a canted state or another order may lie lower.", "In a classical Monte Carlo (UppASD) it orders at 339 K, against 750 K in mean field.", "Magnons, by UppASD's linear spin-wave theory without anisotropy: their band is 677 meV wide, and long waves travel at 59 km/s in the fastest direction. The long waves' speed in the slowest direction couldn't be settled. But the long waves depend too much on distant couplings for that to be given as a value. The higher magnons would be broadened by the electrons' spin flips.", "Since the couplings that were calculated leave this order far from stable, neither its ordering temperatures nor its magnons count as values.", "The response is on a k-mesh of 512 points, with a smearing of 0.1 eV.", "A metal's distant couplings converge slowly. In our test on 142 metals of up to 16 atoms, by the force theorem, a k-mesh 1.5 times as fine, with the couplings faded out by 36 Å, changed the mean-field temperature by a median 1%. It changed those stiffnesses and magnon speeds that we would give as values by a median 3%, and one in ten by over 14%, and it reversed the order's stability against small turns in 9 of the metals."]}, "run_times": {"this_property": ["r²SCAN single point (10 atoms, 72 k-points, spin-polarised, light settings): 9 s on 4 vCPUs (AMD EPYC).", "r²SCAN single point with exchange couplings (10 atoms, 512 k-points, spin-polarised): 8.6 min on 16 vCPUs (Intel Xeon).", "UppASD, classical Heisenberg Monte Carlo temperature scan with the model's ground state and spin waves (2 spins and 568 couplings per cell, supercells of some thousands of spins): 5.1 min on 2 vCPUs (AMD EPYC).", "Together these used 2.5 vCPU-hours."]}}